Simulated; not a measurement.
{"formula": "LiCuO2", "space_group": "C2/m", "property": "Bader charges", "method": {"name": "r²SCAN, with Bader's analysis of the density", "program": "our DFT code", "known_error": "In our tests on over 100 crystals, our DFT code's and VASP's mean charges of an element differed by 0.01 e in the median, and by about 0.3 e at most, in perchlorates, where our DFT code's match a calculation with all the electrons."}, "notes": ["A Bader charge is not an oxidation state: in a salt it's usually smaller, and in an alloy it also counts how the atoms share the space.", "Our own script averages the atoms' charges, and gives any maximum of the density on a bond between two like atoms of a non-metal or metalloid to those atoms.", "The remaining notes are on the crystal's structure and ground state.", "A real form can lie above another if it is made at high pressure or temperature. DFT can also misrank two forms, as r²SCAN puts rutile above anatase, and hcp Co above bcc.", "In our tests on oxides and fluorides of Cu or Ag that is beyond divalent, the gap in r²SCAN was typically 45 to 65% narrower than HSE06's, which may itself be too wide."], "values": {"mean_charges_e": {"Li": 0.91, "Cu": 1.27, "O": -1.09}, "mean_basin_volumes_Å3": {"Li": 3.0, "Cu": 9.0, "O": 12.6}}, "structure": {"cell": {"a": 5.722, "b": 2.693, "c": 5.53, "beta": 119.25}, "sites": [["Li", "2a", 0, 0, 0], ["Cu", "2c", 0, 0, 0.5], ["O", "4i", 0.4238, 0, 0.2493]], "relaxed_in": "r²SCAN", "starting_structure": "a calculated one from the Materials Project"}, "ground_state": {"method": "r²SCAN", "program": "our DFT code", "energy_above_hull_meV_per_atom": 26, "magnetic_order": "none"}, "notes_on_the_results": {"notes": ["The remaining notes are on the crystal's structure and ground state.", "The crystal lies 26 meV per atom above another structure of this formula, one from OQMD in space group P2_1/c."]}, "run_times": {"this_property": ["Our DFT code, r²SCAN single point with Bader charges (4 atoms, 1,152 k-points): 8 s on 4 vCPUs (AMD EPYC)."]}}